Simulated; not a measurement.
{"formula": "Sr6La3Cu3Ti3O20", "space_group": "Cm", "property": "refractive index and optical absorption", "method": {"name": "r²SCAN by independent particles, moved to HSE06's gap, without excitons, local fields, phonons or spin–orbit coupling", "program": "dft", "known_error": "We have no test on magnets, and in our tests on 54 other crystals with direct gaps over 1.2 eV, it missed the refractive index measured below the gap by 3% on average."}, "notes": ["HSE06 can hold up moments and open a false gap in a compound of more than divalent copper that is really a metal.", "The onsets share the error of HSE06's gap. In our tests on nine magnetic oxides of copper, HSE06's gap was always wider than the measured one, by 1.4 eV on average.", "The remaining notes are on the crystal's structure and ground state.", "r²SCAN can choose the wrong magnetic order, or give one to a crystal that really has none."], "caution": "Some of these results are doubtful; see the notes after them.", "values": {"refractive_index_at_long_wavelengths": 2.37, "electronic_permittivity": 5.62, "refractive_index_at_589_nm": 2.63, "refractive_index_at_589_nm_by_polarisation": {"at 18° from c": 2.26, "at 29° from a": 2.28, "along b": 3.29}, "birefringence_at_long_wavelengths": 0.306, "birefringence_at_589_nm": 1.029, "abbe_number": null, "onset_of_direct_absorption_at_1_per_μm_eV": 1.85, "onset_above_band_gap_eV": 0.2, "onset_of_direct_absorption_at_10_per_μm_eV": 1.9, "direct_absorption_at_589_nm_per_μm": 9.5, "efficiency_of_an_ideal_solar_cell_0.5_μm_thick_by_direct_absorption_percent": 22.9}, "structure": {"cell": {"a": 20.599, "b": 3.882, "c": 11.622, "beta": 100.82}, "sites": [["Sr", "2a", 0, 0, 0], ["Sr", "2a", 0.0018, 0, 0.3234], ["Sr", "2a", 0.0059, 0, 0.6683], ["Sr", "2a", 0.1835, 0, 0.4046], ["Sr", "2a", 0.187, 0, 0.7069], ["Sr", "2a", 0.8221, 0, 0.9427], ["La", "2a", 0.1877, 0, 0.0626], ["La", "2a", 0.8244, 0, 0.5928], ["La", "2a", 0.8257, 0, 0.2778], ["Cu", "2a", 0.4062, 0, 0.1335], ["Cu", "2a", 0.4147, 0, 0.4674], ["Cu", "2a", 0.5953, 0, 0.5277], ["Ti", "2a", 0.4073, 0, 0.7986], ["Ti", "2a", 0.5979, 0, 0.2001], ["Ti", "2a", 0.6019, 0, 0.8592], ["O", "2a", 0.0867, 0, 0.5253], ["O", "2a", 0.104, 0, 0.1952], ["O", "2a", 0.1039, 0, 0.8676], ["O", "2a", 0.3029, 0, 0.4277], ["O", "2a", 0.3046, 0, 0.1129], ["O", "2a", 0.3118, 0, 0.7448], ["O", "2a", 0.4021, 0, 0.9582], ["O", "2a", 0.4121, 0, 0.3053], ["O", "2a", 0.4176, 0, 0.6316], ["O", "2a", 0.5056, 0, 0.1572], ["O", "2a", 0.5058, 0, 0.8394], ["O", "2a", 0.5956, 0, 0.3608], ["O", "2a", 0.5973, 0, 0.696], ["O", "2a", 0.6045, 0, 0.0322], ["O", "2a", 0.7005, 0, 0.905], ["O", "2a", 0.703, 0, 0.2215], ["O", "2a", 0.713, 0, 0.5668], ["O", "2a", 0.9047, 0, 0.1359], ["O", "2a", 0.9077, 0, 0.7946], ["O", "2a", 0.9173, 0, 0.4664]], "relaxed_in": "r²SCAN", "starting_structure": "a calculated one from the Materials Project"}, "ground_state": {"method": "r²SCAN", "program": "dft", "energy_above_hull_meV_per_atom": 15, "magnetic_order": "antiferromagnetic"}, "notes_on_the_results": {"notes": ["Every transition is moved up by 1.25 eV, which makes the least direct gap 1.74 eV, as in HSE06. The band gap in HSE06 is 1.66 eV, and without phonons nothing is absorbed between the two.", "The transition across r²SCAN's least direct gap is forbidden or nearly so: its Kane energy 2|p|²/m is under 0.01 eV. The first transition at that point whose mean Kane energy is 1 eV or more lies 0.85 eV higher.", "The polarisations' onsets lie close together: their spread, from where one reaches 1 per μm to where all do, is 0.05 eV.", "Up to 9 eV, the mean ε₂, smoothed by 0.1 eV, has peaks of 3.4 at 2.0 eV, 4.7 at 2.8 eV and 4.4 at 6.1 eV.", "Light of 589 nm lies above the direct gap, so the index there is the real part of a complex one, which we haven't tested and which can change fast with the wavelength. The mean index doesn't rise from 656 nm to 486, where it is 3.45 and 2.50, so it has no Abbe number.", "Sunlight (AM1.5G) offers 23.8 mA/cm² above the band gap of 1.66 eV, of which a film 500 nm thick on a mirror, with no reflection at its front, absorbs 18.4 by direct transitions. With only the radiative loss of a perfect absorber with that gap, a film's efficiency would be 22.9%. That is as uncertain as the absorption near the edge.", "The shift exceeds the gap that it corrects, so the strength of the absorption near the edge is uncertain. Where that absorption is strong, the index is uncertain too, even at long wavelengths. In a magnet one shift for all transitions is crude, and those within an ion's own shell, which colour many such crystals, are missing. r²SCAN misplaces the f levels of La, so the transitions from or to them are unreliable.", "The remaining notes are on the crystal's structure and ground state.", "The crystal's relaxation began in space group P1 with 35 atoms in the primitive cell, and ended within 0.03 Å of the higher symmetry of space group Cm.", "Without a U, the gap in r²SCAN of a compound with moments on an open d shell can be several times too narrow."]}, "run_times": {"this_property": ["HSE06 single point with band energies (70 atoms, 6 k-points, bands at 3 k-points, spin-polarised): 3.0 min on 32 vCPUs (AMD EPYC).", "r²SCAN single point with independent-particle optics (70 atoms, 60 k-points, 667 bands, k·p interpolation between the k-points, spin-polarised): 14 min on 32 vCPUs (AMD EPYC).", "r²SCAN single point with independent-particle optics (70 atoms, 60 k-points, 1 k-point for the optics, 241 empty bands, spin-polarised): 37 min on 16 vCPUs (AMD EPYC).", "Together these used 19 vCPU-hours."]}}